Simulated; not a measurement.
{"formula": "CaRhIO6", "space_group": "P-31c", "property": "relaxed structure and formation energy", "method": {"name": "r²SCAN", "program": "dft", "known_error": "On oxides and halides in our tests, it missed measured formation enthalpies by 0.07 eV per atom and volumes by 1% on average. Its competing phases and elements may have used any of our builds. Put on one zero, their energies agreed within 0.13 meV per atom in nine of ten, but about one magnetic run in fifty ended in another state."}, "notes": ["A learned potential took the relaxation's first steps, and DFT finished it. No distortion of lower symmetry was looked for, except any that an order of spins or orbitals brings, so the crystal may be unstable against one.", "The values with spin–orbit coupling rest on a further run, with no atom moved. All the others leave it out.", "The hull is built from a list of measured and predicted phases of these elements, in the same method. Most of those were relaxed by a learned potential and then loosely by DFT, which in a few left the potential's cell as it was.", "In our tests the cohesive energies of 22 transition metals missed by 0.4 eV per atom on average, and a compound carries its elements' errors in proportion.", "The formation energy is relative to fcc Ca, fcc Rh, solid I₂ and O₂ molecules.", "Our list of phases has no other structure of this formula, so none was compared.", "In our tests on compounds of Rh, Ir, Pd, Pt or Au with oxygen or a halogen, the gap in r²SCAN was typically 30 to 50% narrower than HSE06's, which may itself be too wide."], "structure": {"cell": {"a": 5.179, "c": 9.995}, "sites": [["Ca", "2b", 0, 0, 0], ["Rh", "2c", "1/3", "2/3", 0.25], ["I", "2d", "2/3", "1/3", 0.25], ["O", "12i", 0.0169, 0.3721, 0.6436]], "relaxed_in": "r²SCAN", "before_relaxation": {"source": "a calculated one from the Alexandria database", "space_group": "P-31c", "cell": {"a": 5.252, "c": 10.111}, "sites": [["Ca", "2b", 0, 0, 0], ["Rh", "2c", "1/3", "2/3", 0.25], ["I", "2d", "2/3", "1/3", 0.25], ["O", "12i", 0.013, 0.3706, 0.6432]]}}, "values": {"formation_energy_eV_per_atom": -1.295, "energy_above_hull_meV_per_atom": 0, "cohesive_energy_eV_per_atom": 4.16, "band_gap_eV": 2.15, "gap_is_direct": false, "least_direct_gap_eV": 2.35, "density_g_per_cm3": 5.23, "volume_Å3_per_atom": 12.9, "magnetic_order": "none", "formation_energy_with_spin_orbit_eV_per_atom": -1.287, "band_gap_with_spin_orbit_eV": 2.13, "least_direct_gap_with_spin_orbit_eV": 2.32, "dimensions_of_bonding": 3, "is_polar": false, "nearest_neighbours_Å": {"I–O": 1.91, "Rh–O": 2.02, "Ca–O": 2.37}, "neighbours": {"Ca": "6 O at 2.37 Å [CaO₆ octahedron]", "Rh": "6 O at 2.02 Å [RhO₆ octahedron, angles 78 to 95°]", "I": "6 O at 1.91 Å [IO₆ octahedron, angles 84 to 92°]", "O": "1 I at 1.91 Å, 1 Rh at 2.02 Å (I–O–Rh 99°) and 1 Ca at 2.37 Å"}, "shortest_distances_of_other_pairs_Å": {"Ca–Rh": 3.9}, "lowest_mixture_of_other_formulas": [{"formula": "Ca(IO3)2", "space_group": "P2_1/c", "share_of_atoms": 0.375, "formation_energy_eV_per_atom": -1.118, "structure_is_from": "the Materials Project"}, {"formula": "RhO2", "space_group": "P4_2/mnm", "share_of_atoms": 0.333, "formation_energy_eV_per_atom": -0.956, "structure_is_from": "the Materials Project"}, {"formula": "Ca5I2O12", "space_group": "P2_1/c", "share_of_atoms": 0.264, "formation_energy_eV_per_atom": -2.1, "structure_is_by_analogy": true}, {"formula": "O2", "space_group": "C2/m", "share_of_atoms": 0.028, "formation_energy_eV_per_atom": -0.028, "structure_is_from": "the Materials Project"}], "energy_above_that_mixture_meV_per_atom": -2}, "notes_on_the_results": {"notes": ["Through its 6 O, Ca shares corners with 6 Rh and 6 I. Through its 6 O, Rh shares edges with 3 I, and corners with 6 Ca. Through its 6 O, I shares edges with 3 Rh, and corners with 6 Ca.", "No moments survive from a start with parallel spins.", "The band gap is indirect, from a point near k = (0.51, −0.01, 0.25) to Γ. The least direct gap lies at Γ. Here k is in the reciprocal axes of the conventional cell."]}, "run_times": {"relaxation_and_ground_state": ["The learned potential PET-MAD, first guess at the structure, which DFT may not use (18 atoms): 10 s on 4 vCPUs (AMD EPYC).", "r²SCAN single point, 3 runs (18 atoms): from 8 s (32 k-points) to 23 s (196 k-points) on 4 vCPUs (Intel Xeon), summing to 49 s.", "r²SCAN relaxation (18 atoms, 48 k-points, 6 steps): 19 s on 4 vCPUs (Intel Xeon).", "r²SCAN single point with band energies (18 atoms, 48 k-points, bands at 52 k-points): 11 s on 16 vCPUs (Intel Xeon).", "r²SCAN single point with band energies (18 atoms, 48 k-points, bands at 28 k-points): 21 s on 4 vCPUs (Intel Xeon).", "r²SCAN+SOC single point with band energies (18 atoms, 32 k-points, bands at 11 k-points): 12 s on 16 vCPUs (Intel Xeon).", "Together these used 13 vCPU-minutes."]}}